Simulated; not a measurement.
{"formula": "In2Si2O7", "space_group": "C2/m", "property": "point defect", "of": {"defect": "interstitial O"}, "method": {"name": "r²SCAN supercell at one k-point, searched from several starting structures in PBEsol, relaxed in VASP, given its energies by single points in our DFT code, corrected for its size, and set against HSE06's band edges", "program": "VASP 6.6.1 for the supercells' structures, with our DFT code for their energies, our DFT code for the band edges and the permittivity, our DFT code for the search for higher spins, and pydefect 0.10.1 for the correction", "known_error": "This sort of defect wasn't checked systematically, but donors' levels deeper than 0.1 eV were 0.4 eV from measured ones on average, and anion vacancies' 0.6 eV; formation energies were 0.5 eV off for Schottky and Frenkel pairs, nearly all in halides, and a like calculation of neutral oxygen vacancies was 0.8 eV off. All those tests but the oxygen vacancies' had VASP's energies for the supercells, and not our DFT code's. For those energies the cells weren't relaxed again in our DFT code, which would usually change the energies only slightly. A capture's relaxation and emission peak are more sensitive to that."}, "notes": ["Charges from +2 to −2 were calculated, in a supercell of 88 atoms whose images lie 10.3 Å apart. There, at one mean-value k-point, away from Γ, VASP relaxed 16 defect structures with PBEsol, and then, with r²SCAN, the best at each charge that the defect held. A relaxation stops, often at its first step in the second functional, once it is predicted to gain under 4 meV more in the first or 8 meV in the second, and that gain is counted. One that runs out of steps may have up to 50 meV left. The size correction (after Kumagai and Oba) uses a static permittivity of 7.6 to 10.3 by axis.", "The remaining notes are on the crystal's structure and ground state.", "The gap in r²SCAN is typically 20 to 30% too narrow, by our tests."], "structure": {"cell": {"a": 6.65, "b": 8.634, "c": 4.711, "beta": 102.82}, "sites": [["In", "4g", 0, 0.3078, 0], ["Si", "4i", 0.2201, 0, 0.4101], ["O", "2c", 0, 0, 0.5], ["O", "4i", 0.3897, 0, 0.7171], ["O", "8j", 0.2348, 0.1557, 0.2186]], "relaxed_in": "r²SCAN", "starting_structure": "a measured one from the Crystallography Open Database"}, "values": {"host_band_gap_eV": 4.71, "stable_charges": [2, 1, 0, -2], "transition_levels": [{"charges": "+2/+1", "above_valence_band_eV": 1.4, "below_conduction_band_eV": 3.31}, {"charges": "+1/0", "above_valence_band_eV": 1.62, "below_conduction_band_eV": 3.1}, {"charges": "0/-2", "above_valence_band_eV": 2.81, "below_conduction_band_eV": 1.91}], "formation_energy_with_fermi_level_at_valence_band_top_eV": {"+2": 0.21, "+1": 1.61, "0": 3.23, "-1": 6.25, "-2": 8.84}, "formation_energy_with_fermi_level_in_mid_gap_eV": 3.23, "growth_for_these_energies": {"favours_the_defect": "most", "chemical_potentials_from_elements_at_0_K_eV": {"O": -1.1}, "in_equilibrium_with": ["O₂ gas at 1000 K and 1 bar"]}, "opposite_growth": {"chemical_potentials_from_elements_at_0_K_eV": {"O": -3.16}, "in_equilibrium_with": ["elemental In", "solid SiO₂ from the Materials Project"], "adds_to_formation_energy_eV": 2.06}, "unpaired_electrons": {"+2": 2, "+1": 1, "0": 0, "-2": 0}, "capture_of_a_carrier": {"charge_before": -2, "captures": "hole", "zero_phonon_line_eV": 2.59, "relaxation_energy_eV": null, "mean_phonon_energy_meV": null, "huang_rhys_factor": null, "classical_barrier_to_nonradiative_capture_eV": null, "emission_peak_if_radiative_eV": null, "emission_width_at_300_K_eV": null}}, "ground_state": {"method": "r²SCAN", "program": "our DFT code", "energy_above_hull_meV_per_atom": 0, "magnetic_order": "none"}, "notes_on_the_results": {"notes": ["Aligned by the mean electrostatic potential, HSE06's valence-band top lies 0.79 eV below r²SCAN's, and its conduction-band bottom 0.29 eV above r²SCAN's, whose gap is 3.64 eV with the supercell's settings. Unless it is said below, a deep level stays put while those edges move, so its depth changes by that edge's shift.", "The formation energies and levels are from single points in our DFT code with r²SCAN, at the same k-point, on the structures that VASP relaxed: the perfect cell's and the defect's at charges of +2, +1, 0, −1 and −2. The elements' energies are our DFT code's too, as the chemical potentials are. The structures, the spins, the orbitals that decide which states count and the relaxation that follows a capture are VASP's. So are r²SCAN's own gap and band edges above, and the energy by which the perfect crystal traps a carrier, which therefore compares only roughly with the energies here.", "The level (0/−2) takes more than one electron at once (negative U), and there the charge −1 lies 0.22 eV higher.", "At a charge of −2, it has 2 Si at 1.75 Å, and one O atom has moved 1.1 Å away from it. At a charge of 0, it has 1 O at 1.50 Å. At a charge of +1, with one unpaired electron and 92% of the atoms' spin on two O, it has 1 O at 1.34 Å. At a charge of +2, with two unpaired electrons and 94% of the atoms' spin on two O, it has 1 O at 1.23 Å, and 2 Si atoms have moved 1.0 Å away from it.", "From its element at 0 K, whatever else that would form, it costs 1.10 eV less.", "Where a closed shell's last filled and first empty orbitals lay close in energy and were at least partly localised, our DFT code relaxed it in r²SCAN both without spin and as a triplet. For the charge of +2, where they lay 0.70 eV apart, the triplet was then relaxed in VASP too, and there it lies 0.85 eV lower than the closed shell, and so takes its place. No state with opposed spins and no net moment was sought.", "At a charge of −2 the defect can capture a hole from the valence-band top, which frees 2.59 eV. The energy that the atoms then give to phonons is uncertain, since before they move the captured carrier may lie partly in a band, so it isn't given, and nor is what follows from it. Any error in HSE06's gap passes into these energies. This capture is at the level (−1/−2), 2.59 eV above the valence-band top and 2.12 eV below the conduction-band bottom. That isn't among the levels above, since the state at a charge of −1 misses being stable by 0.22 eV where it comes nearest. In that state, with one unpaired electron and 90% of the atoms' spin on two O, it has 2 Si at 1.76 to 1.82 Å and 1 O at 2.00 Å, and one O atom has moved 1.0 Å away from it. The hole is taken from its band's edge, though by this method it first traps itself in this crystal, by 0.91 eV, which would lower the zero-phonon line by as much.", "O₂ is taken as no richer than at 1000 K and 1 bar, and all else is at 0 K. With the Fermi level less than 0.29 eV below the conduction-band bottom its energy is below zero, so it would form until it had pushed the Fermi level back.", "The charge +1 is stable by only 0.11 eV, which is within this method's error, so it may not be stable at all. Each charge's spin was chosen in PBEsol, unless a triplet was run as above, and at a k-point that splits degenerate levels, so a higher one may be the true one. Only its likeliest places were calculated, so a lower one may have been missed. Only the nearest neighbours are listed, so longer bonds may be left out. HSE06 often makes so wide a gap too narrow, by a few tenths of an eV or, in the widest, by over 2 eV, so levels may lie further from one edge or both than is given, and one just inside the true gap may be missed. The edges' error also passes into the formation energies of charged states, and of those with a shallow or localised carrier."]}, "run_times": {"this_property": ["Our DFT code, r²SCAN single point, 7 runs: from 7 s (11 atoms, 80 k-points) to 76 s (89 atoms, 1 k-point, spin-polarised, charged cell) on 4 vCPUs, summing to 4.6 min.", "Our DFT code, HSE06 single point with band energies (11 atoms, 48 k-points, bands at 3 k-points): 27 s on 16 vCPUs (AMD EPYC).", "Our DFT code, r²SCAN single point with band energies (11 atoms, 144 k-points, bands at 4 k-points): 11 s on 4 vCPUs (AMD EPYC).", "Our DFT code, r²SCAN DFPT Γ-point phonons, permittivity and Born charges with their ground state (11 atoms, 80 k-points, further k-points of its own for the field's response): 21 s on 16 vCPUs (AMD EPYC).", "pydefect, finite-size charge corrections, 19 runs: 2 to 3 s each on 4 vCPUs, summing to 42 s.", "Our DFT code, r²SCAN relaxation of a supercell's atoms, to compare its spins, 2 runs (89 atoms, 1 k-point): 84 s (3 steps) and 9.3 min (spin-polarised, 10 steps) on 4 vCPUs (Intel Xeon).", "Its runs, timed or not, include those on the perfect crystal, and any on an element, but not those behind its hull of competing phases."]}}